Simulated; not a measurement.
{"formula": "La2Ni3CuP4", "space_group": "P-4m2", "property": "relaxed structure and formation energy", "method": {"name": "r²SCAN", "program": "dft", "known_error": "On compounds other than oxides and halides in our tests, it missed measured formation enthalpies by 0.06 eV per atom and volumes by 1.6% on average. Its competing phases and elements may have used any of our builds. Put on one zero, their energies agreed within 0.13 meV per atom in nine of ten, but about one magnetic run in fifty ended in another state."}, "notes": ["A learned potential took the relaxation's first steps, and DFT finished it. No distortion of lower symmetry was looked for, except any that an order of spins or orbitals brings, so the crystal may be unstable against one.", "The hull is built from a list of measured and predicted phases of these elements, in the same method. Most of those were relaxed by a learned potential and then loosely by DFT, which in a few left the potential's cell as it was.", "In our tests the cohesive energies of 22 transition metals missed by 0.4 eV per atom on average, and a compound carries its elements' errors in proportion.", "The states at the Fermi level are averaged over about 0.1 eV.", "A label such as Ni1 counts that element's sites, in the structure's order.", "Our list of phases has no other structure of this formula, so none was compared."], "structure": {"cell": {"a": 4.12, "c": 9.239}, "sites": [["La", "2g", 0, 0.5, 0.2525], ["Ni", "1a", 0, 0, 0], ["Ni", "2g", 0, 0.5, 0.6075], ["Cu", "1b", 0.5, 0.5, 0], ["P", "1c", 0.5, 0.5, 0.5], ["P", "1d", 0, 0, 0.5], ["P", "2g", 0, 0.5, 0.8677]], "relaxed_in": "r²SCAN", "before_relaxation": {"source": "a calculated one from the Alexandria database", "space_group": "P-4m2", "cell": {"a": 4.13, "c": 9.267}, "sites": [["La", "2g", 0, 0.5, 0.2531], ["Ni", "1a", 0, 0, 0], ["Ni", "2g", 0, 0.5, 0.6098], ["Cu", "1b", 0.5, 0.5, 0], ["P", "1c", 0.5, 0.5, 0.5], ["P", "1d", 0, 0, 0.5], ["P", "2g", 0, 0.5, 0.8672]]}}, "values": {"formation_energy_eV_per_atom": -1.025, "energy_above_hull_meV_per_atom": 0, "cohesive_energy_eV_per_atom": 4.95, "band_gap_eV": 0.0, "states_at_fermi_level_per_eV_per_atom": 0.31, "unenhanced_sommerfeld_coefficient_mJ_per_K2_per_mol_of_atoms": 0.74, "density_g_per_cm3": 6.79, "volume_Å3_per_atom": 15.69, "magnetic_order": "none", "dimensions_of_bonding": 3, "is_polar": false, "nearest_neighbours_Å": {"Ni–P": 2.29, "Cu–P": 2.4, "La–P": 3.08}, "neighbours": {"La": "8 P (4 at 3.08 and 4 at 3.12 Å), 7 Ni (2 at 3.11, 4 at 3.19 and 1 at 3.28 Å) and 2 Cu at 3.11 Å [1 more P at 3.56 Å]", "Ni1": "4 P at 2.40 Å, 4 Cu at 2.91 Å and 4 La at 3.11 Å [NiP₄ tetrahedron, angles 105 to 119°]", "Ni2": "5 P (4 at 2.29 and 1 at 2.40 Å) and 5 La (4 at 3.19 and 1 at 3.28 Å) [distorted NiP₅ square pyramid]", "Cu": "4 P at 2.40 Å, 4 Ni at 2.91 Å and 4 La at 3.11 Å [CuP₄ tetrahedron, angles 105 to 119°]", "P1 and P2": "4 Ni at 2.29 Å and 4 La at 3.08 Å", "P3": "3 Ni at 2.40 Å, 2 Cu at 2.40 Å and 4 La at 3.12 Å"}, "shortest_distances_of_other_pairs_Å": {"Ni–Ni": 3.53}, "lowest_mixture_of_other_formulas": [{"formula": "LaNi5P3", "space_group": "Cmcm", "share_of_atoms": 0.54, "formation_energy_eV_per_atom": -0.864, "structure_is_from": "the Materials Project"}, {"formula": "LaCuP2", "space_group": "Pnma", "share_of_atoms": 0.24, "formation_energy_eV_per_atom": -1.028, "structure_is_by_analogy": true}, {"formula": "LaP", "space_group": "Fm-3m", "share_of_atoms": 0.12, "formation_energy_eV_per_atom": -1.823, "structure_is_from": "the Materials Project"}, {"formula": "LaCu2P2", "space_group": "I4/mmm", "share_of_atoms": 0.1, "formation_energy_eV_per_atom": -0.835, "structure_is_from": "Alexandria"}], "energy_above_that_mixture_meV_per_atom": -9}, "notes_on_the_results": {"notes": ["Through its 8 P, La shares faces with 4 La and 5 Ni, edges with 4 La, 2 Ni and 2 Cu, and corners with 4 La, 8 Ni and 4 Cu. Through its 4 P, Ni1 shares edges with 4 La and 4 Cu, and corners with 8 La and 8 Ni (Ni–P–Ni 119 to 121°). Through its 5 P, Ni2 shares faces with 5 La, edges with 4 Ni, and corners with 4 La, 6 Ni (Ni–P–Ni 121 to 129°) and 2 Cu. Through its 4 P, Cu shares edges with 4 La and 4 Ni, and corners with 8 La, 4 Ni and 4 Cu (Cu–P–Cu 119°).", "The formation energy is relative to double hcp La, ferromagnetic fcc Ni, fcc Cu and black P (measured enthalpies usually start from red P or else from white P, which lies higher).", "The relaxed crystal is itself among the listed phases, one from Alexandria.", "No lower state came from starting with parallel spins."]}, "run_times": {"relaxation_and_ground_state": ["The learned potential PET-OMat, first guess at the structure, which DFT may not use (10 atoms): 12 s on 4 vCPUs (AMD EPYC).", "r²SCAN single point, 5 runs (10 atoms): from 9 s (196 k-points, light settings) to 21 s (576 k-points) on 4 vCPUs (AMD EPYC), summing to 80 s.", "r²SCAN relaxation (10 atoms, 256 k-points, 5 steps): 28 s on 4 vCPUs (AMD EPYC).", "r²SCAN single point with band energies (10 atoms, 294 k-points, bands at 144 k-points): 11 s on 16 vCPUs (AMD EPYC).", "Together these used 11 vCPU-minutes."]}}